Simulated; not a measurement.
{"formula": "Na4MnSbO6", "space_group": "P1", "property": "band gap", "method": {"name": "HSE06, without phonons or spin–orbit coupling, but for the values that name the coupling", "program": "dft", "known_error": "In our tests on 44 magnetic insulators of 3d metals, HSE06 missed the measured gap, mostly an edge of absorption, by 0.7 eV on average, and was usually too wide."}, "notes": ["The least direct gap is taken within one spin.", "HSE06's band edges were sought on its k-mesh, at points where the ground state's bands lie at or near their edges, and where its own levels pointed to a narrower gap. So a place that symmetry doesn't fix is usually taken from those bands, and is only rough.", "Excitations within a partly filled d shell can absorb light far below this gap.", "That is with the moments along c, and is only an estimate, since a magnet's band edges may be other states in the two methods.", "Coordinates of k are in the reciprocal axes of the conventional cell.", "The remaining notes are on the crystal's structure and ground state.", "r²SCAN+U can choose the wrong magnetic order, or give one to a crystal that really has none."], "caution": "The crystal's structure or ground state is in some doubt; see the notes after the results.", "values": {"band_gap_eV": 2.85, "gap_type": "indirect", "valence_top_at": "near k = (0.12, 0.12, 0.34)", "conduction_bottom_at": "zone-boundary point k = (0.5, 0.5, 0.5)", "least_direct_gap_eV": 2.9, "least_direct_gap_at": "zone-boundary point k = (0.5, 0.5, 0.5)", "band_gap_with_spin_orbit_eV": 2.85, "sizes_of_the_largest_moments_within_atomic_spheres_μB": {"Mn": 3.4}}, "structure": {"cell": {"a": 5.379, "b": 5.383, "c": 5.673, "alpha": 71.73, "beta": 80.33, "gamma": 61.81}, "sites": [["Na", "1a", 0, 0, 0], ["Na", "1a", 0.0079, 0.4928, 0.4991], ["Na", "1a", 0.3116, 0.8399, 0.5039], ["Na", "1a", 0.6786, 0.1569, 0.4914], ["Mn", "1a", 0.3388, 0.3355, 0.9994], ["Sb", "1a", 0.6709, 0.6727, 0.9985], ["O", "1a", -0.0001, 0.3085, 0.1943], ["O", "1a", 0.3745, 0.5546, 0.2025], ["O", "1a", 0.3755, 0.0673, 0.8034], ["O", "1a", 0.6253, 0.444, 0.7968], ["O", "1a", 0.649, 0.8948, 0.2243], ["O", "1a", 0.9732, 0.729, 0.7734]], "relaxed_in": "r²SCAN+U (U = 1.7 eV on Mn)", "starting_structure": "a guess, made by putting other elements into another crystal's structure, and relaxing or resizing it with learned potentials"}, "ground_state": {"method": "r²SCAN+U", "program": "dft", "energy_above_hull_meV_per_atom": 6, "band_gap_eV": 1.38, "band_gap_with_spin_orbit_eV": 1.37, "magnetic_order": "ferromagnetic", "kind_of_order_is_decided_in_this_method": false}, "notes_on_the_results": {"notes": ["Both edges belong to the majority spin.", "Spin–orbit coupling doesn't change the gap in r²SCAN+U on this structure, and so is taken not to change HSE06's.", "The remaining notes are on the crystal's structure and ground state.", "The magnetic order is undecided, since the lowest states are too close to rank with confidence.", "The gap depends on the order: in r²SCAN+U and on the same k-points, another state, with opposed spins and no net moment, has a gap that is 0.18 eV wider."]}, "run_times": {"this_property": ["HSE06 single point with band energies (12 atoms, 4×4×4 k-mesh, bands at 1 k-point, spin-polarised): 29 s on 16 vCPUs (AMD EPYC)."]}}